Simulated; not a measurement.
{"title": "Diffusion of Ta through PtAl₂, by Al vacancies", "series": ["Guests in PtAl₂, on the Al site", "Ta in intermetallic compounds, on a host atom's site"], "method": "Plane-wave PAW DFT in our DFT code, in a neutral periodic cell of the ideal crystal, of fixed size, at 0 K, with no zero-point energy or spin–orbit coupling. The learned potential PET-OMat-S 1.0 proposed starting structures, and gives none of the values. r²SCAN relaxed them with quicker settings: a 2×2×2 k-mesh, a smearing of 0.2 eV, coarser grids, larger cores for a host's late metals, and plane waves that fade out around 390 eV. r²SCAN's energies are single points at those structures, on a 6×6×6 mesh (interpolated from a coarser one) with that cutoff at 570 eV and a search for lower electronic and magnetic states, and are extrapolated from a smearing of 0.1 eV to none. PBEsol, RPBE and optB86b-vdW gave single points on the coarse mesh, with spin only where r²SCAN has moments and with those structures stretched to each one's own lattice, and take r²SCAN's correction for the mesh. Tantalum has 13 valence electrons.", "search": "The potential found 16 forms and tried 81 paths between them. r²SCAN then made 15 relaxations, screened the saddles that could matter by single points, and made 3 climbing-image elastic bands, from bent starts. No saddle's vibrations were calculated. The search allows one vacancy, within 5.4 Å of the guest, and at most one host atom on a wrong site, so it leaves out clusters of vacancies. This is diffusion through the perfect lattice, while in a real film grain boundaries are often much faster.", "definitions": "The migration barrier is the highest saddle of the lowest path found on which the guest can travel without end, over the defect's lowest form. The pair has to travel as a whole, so the vacancy must also get round the guest, or leave it and come back. A binding energy is positive where the two attract. The activation energies are the highest saddle over the lone guest on its site, with and without the cost of making the vacancy, and hold at low temperature while few guests are paired. But where a vacancy costs less than the binding energy, most guests on these sites are paired in equilibrium, so the one with equilibrium vacancies counts from the pair, and equals the migration barrier. Clusters aren't allowed for. A guest that prefers another sort of site has to pay that difference too. A removed host atom goes to a reservoir at either of two limits. Each is where the host meets that pure element (face-centred cubic Pt; face-centred cubic Al) or, if that comes first, where the other element's vacancies cost nothing. Each method has its own limits, which are named as in r²SCAN. These are outer bounds, which ignore antisites, the host's other compounds and any that the guest would form. A relaxation volume is by how much the defect would swell a free crystal, and directions are on the conventional cell's three axes.", "known_errors": "Against measurements, the main method's activation energies with equilibrium vacancies, taken at a pure element's chemical potential or midway between the two and not at these records' narrower limits, were 51% off on average (2.25 eV, and at worst 101% too high, for Mo in MoSi₂) for 10 cases in TiC, ZrC, NbC, NiAl, MoSi₂, TiSi₂, CoSi₂ and TiN, and 9 were too high. That misses our mark for the values. The other functionals erred alike. The cell's size and the search's limits explain a part. The rest, which wasn't tested, is probably that real samples are off stoichiometry, and diffuse by clusters of defects or along boundaries. So diffusion in a real film may be many decades faster. The barrier wasn't checked apart from the other terms. In tests, a final mesh 1.6 times as dense moved 9 barriers by 0.01 eV on average (0.4% of their size, and 0.03 eV at most), and 21 vacancies' formation energies by 0.03 eV on average (1.4% of their size, and 0.13 eV at most). Cells of twice the size moved 14 barriers by 0.09 eV on average (3.0% of their size, and 0.39 eV at most), and 12 vacancies' formation energies by 0.07 eV on average (2.3% of their size, and 0.29 eV at most). VASP in our DFT code's place moved 7 barriers by 0.01 eV on average (0.3% of their size, and 0.02 eV at most), and 4 vacancies' formation energies by 0.01 eV on average (0.3% of their size, and 0.02 eV at most). The search can miss a lower path or form. Of 53 routes that a test searched again, twice as hard and with other potentials, 4 ended with a saddle or a resting form over 0.1 eV lower, and 2 with one that much higher, by up to 23% of the barrier. Binding energies are less sure in proportion. The denser mesh moved 7 of them by 0.03 eV on average (9% of their size, and 0.06 eV at most), and the larger cells moved 10 by 0.04 eV (10%, and 0.14 eV at most).", "host": {"name": "PtAl₂", "structure": "fluorite", "space_group": "Fm-3m (225)", "r²SCAN lattice constants, Å": [5.906, 5.906, 5.906], "r²SCAN bulk modulus, GPa": 141, "supercell": "96 sites, at least 11.81 Å from their images", "formation energy, eV per atom": {"r²SCAN": -0.97, "PBEsol": -0.87, "RPBE": -0.88, "optB86b-vdW": -0.88}, "r²SCAN mean Bader charges, e": {"Pt": -4.03, "Al": 2.02}, "r²SCAN chemical potentials, in eV from the pure elements'": {"Pt-rich": {"Pt": 0.0, "Al": -1.45}, "Al-rich": {"Pt": -2.9, "Al": 0.0}}}, "values": {"migration barrier, eV": {"r²SCAN": 1.47, "PBEsol": 1.37, "RPBE": 1.32, "optB86b-vdW": 1.33}, "vacancy's formation energy, eV": {"against pure Al": {"r²SCAN": 2.47, "PBEsol": 2.51, "RPBE": 2.12, "optB86b-vdW": 2.34}, "Pt-rich": {"r²SCAN": 1.02, "PBEsol": 1.21, "RPBE": 0.8, "optB86b-vdW": 1.01}, "Al-rich": {"r²SCAN": 2.47, "PBEsol": 2.51, "RPBE": 2.12, "optB86b-vdW": 2.34}}, "activation energy with equilibrium vacancies, eV": {"Pt-rich": {"r²SCAN": 2.34, "PBEsol": 2.43, "RPBE": 2.01, "optB86b-vdW": 2.22}, "Al-rich": {"r²SCAN": 3.79, "PBEsol": 3.73, "RPBE": 3.33, "optB86b-vdW": 3.54}}, "binding energy of the lowest pair, eV": {"r²SCAN": 0.15, "PBEsol": 0.14, "RPBE": 0.11, "optB86b-vdW": 0.12}, "activation energy at a fixed concentration of vacancies, eV": {"r²SCAN": 1.32, "PBEsol": 1.23, "RPBE": 1.21, "optB86b-vdW": 1.21}, "r²SCAN binding energy of a pair 5.11 Å apart, eV": 0.15, "the path's highest hop that moves the guest": {"in which": "the guest moves 2.12 Å", "its top over the lowest pair, eV": {"r²SCAN": 1.47, "PBEsol": 1.37, "RPBE": 1.32, "optB86b-vdW": 1.33}}, "directions": "That barrier is for travel in all three dimensions.", "agreement": "r²SCAN, PBEsol, RPBE and optB86b-vdW put the migration barrier from 1.32 to 1.47 eV, a spread of 10% of r²SCAN's value."}, "rates": {"about": "Each is log₁₀ of a rate in s⁻¹, as ν exp(−E/kT) with that functional's energy. ν is 2.8 THz, the frequency in a sine-shaped well of the limiting hop's r²SCAN height, length and mass. That leaves out the entropy and the number of equivalent hops, which can add two or more decades, and an error of 0.1 eV is 0.75 decades at 400 °C.", "one pair's passages over the highest saddle": {"100 °C": {"r²SCAN": -7.4, "PBEsol": -6.0, "RPBE": -5.4, "optB86b-vdW": -5.5}, "400 °C": {"r²SCAN": 1.5, "PBEsol": 2.2, "RPBE": 2.6, "optB86b-vdW": 2.5}, "800 °C": {"r²SCAN": 5.6, "PBEsol": 6.0, "RPBE": 6.3, "optB86b-vdW": 6.2}}}, "the lowest form, in r²SCAN": {"form": "The guest is on a site of Al, 0.12 Å from its centre. Empty site: Al (5.0 Å from the guest).", "guest's nearest atoms' distances, Å": {"Pt": [2.53, 2.58, 2.58, 2.58], "Al": [2.98, 2.98, 2.98, 3.05, 3.05, 3.05]}, "guest's Bader charge, e": 1.52, "guest's Bader volume, Å³": 15.2, "guest's moment, μB": 0.0, "relaxation volume, Å³": -1.3, "atoms around the guest (x y z from it, Å)": "Pt -1.46 1.46 -1.46; Pt 1.52 -1.52 -1.42; Pt -1.42 -1.52 1.52; Pt 1.52 1.43 1.52; Al 0.05 -0.05 -2.97; Al -2.97 -0.05 0.05; Al 0.05 2.98 0.05; Al 0.07 -0.07 3.05; Al 0.07 -3.05 0.07; Al 3.05 -0.07 0.07"}, "the highest saddle, in r²SCAN": {"on a hop in which": "the guest moves 2.12 Å", "guest's nearest atoms' distances, Å": {"Pt": [2.52, 2.52, 2.61], "Al": [2.81, 2.82, 3.22, 3.23]}, "guest's Bader charge, e": 1.29, "guest's Bader volume, Å³": 18.2, "guest's moment, μB": 0.0, "relaxation volume, Å³": -1.4, "atoms around the guest (x y z from it, Å)": "Pt 1.11 0.60 -2.18; Pt -2.18 0.61 1.12; Pt 0.94 -2.24 0.95; Al 2.59 -0.94 -0.56; Al -0.57 -0.94 2.60; Al 2.45 2.02 -0.52; Al -0.53 2.02 2.47; Al -0.48 -0.90 -3.40"}, "path": {"about": "Energies here are r²SCAN's with the quicker settings, over form A, which is the lowest with the final ones. These hops can be repeated without end, and each round advances the guest by 2.09 Å along [1 1 0] on average.", "forms": {"A": {"energy, eV": 0.0, "form": "The guest is on a site of Al, 0.12 Å from its centre. Empty site: Al (5.0 Å from the guest)."}, "B": {"energy, eV": 0.15, "form": "The guest is on a site of Al, 0.03 Å from its centre. Empty site: Al (4.2 Å from the guest)."}, "C": {"energy, eV": 0.14, "form": "The guest is on a site of Al, 0.11 Å from its centre. Empty site: Al (2.8 Å from the guest)."}, "D": {"energy, eV": 0.43, "form": "The guest lies off the sites, 2.2 Å from the nearest. Empty sites: Al (2.2 Å from the guest), Al (2.2 Å from the guest)."}}, "hops": [{"from": "A", "to": "B", "in which": "an atom of Al moves 3.01 Å", "top, eV": 1.21}, {"from": "B", "to": "C", "in which": "an atom of Al moves 2.92 Å", "top, eV": 1.21}, {"from": "C", "to": "D", "in which": "the guest moves 2.12 Å", "top, eV": 1.48}, {"from": "D", "to": "C", "in which": "the guest moves 2.12 Å", "top, eV": 1.48}, {"from": "C", "to": "B", "in which": "an atom of Al moves 2.92 Å", "top, eV": 1.21}, {"from": "B", "to": "A", "in which": "an atom of Al moves 3.01 Å", "top, eV": 1.21}]}, "run_times": ["r²SCAN relaxation of the perfect supercell, in our DFT code (96 atoms): 54 s on 16 vCPUs (Intel Xeon).", "r²SCAN single points at the full cutoff, on the fine mesh with a search for lower electronic states, and on the coarse mesh, in our DFT code, 7 runs (95 to 96 atoms): 28 to 39 s each on one H100.", "single points in PBEsol, RPBE, optB86b-vdW, in our DFT code, 4 runs (95 to 96 atoms): 10 to 25 s each on one H100.", "relaxations of a reference crystal or molecule in each functional, in our DFT code, 8 runs (1 to 3 atoms): 6 to 24 s each on 8 vCPUs (AMD EPYC).", "a search for forms and paths with the learned potential PET-OMat-S 1.0, which only proposes structures (95 atoms): 683 s on 8 vCPUs (AMD EPYC).", "a stretch of the search for the lowest path, which is many r²SCAN relaxations and elastic bands, in our DFT code (95 atoms): 102 s on one H100.", "a search for single sites' forms with the learned potential PET-OMat-S 1.0, which only proposes structures, 2 runs (95 to 96 atoms): 37 to 190 s each on 4 vCPUs (Intel Xeon).", "r²SCAN relaxations of one site, in our DFT code, 2 runs (95 to 96 atoms): 23 to 167 s each on 8 vCPUs (AMD EPYC, Intel Xeon)."]}